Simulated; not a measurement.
{"formula": "K3U2ZrO9", "space_group": "P3m1", "property": "refractive index and optical absorption", "method": {"name": "r²SCAN+U by independent particles, moved to HSE06's gap, without excitons, local fields, phonons or spin–orbit coupling", "program": "dft", "known_error": "We have no test on magnets, and in our tests on 54 other crystals with direct gaps over 1.2 eV, it missed the refractive index measured below the gap by 3% on average."}, "notes": ["In a magnet one shift for all transitions is crude, and those within an ion's own shell, which colour many such crystals, are missing. With uranium, spin–orbit coupling could lower the edge by anything from almost nothing to about 1.2 eV, and no value from this spectrum is corrected for that. If p, d or f levels of uranium form a band edge, spin–orbit coupling mixes them, which can brighten a weak or forbidden transition, though not one that parity forbids. r²SCAN+U misplaces the f levels of uranium, so the transitions from or to them are unreliable.", "Spin–orbit coupling, which is left out, splits a partly filled f shell, and may change the gap and this spectrum markedly.", "The onsets share the error of HSE06's gap. We have no test on such magnets, and in our tests on four magnetic dioxides of actinides HSE06 missed the measured gap by 0.3 eV on average.", "The remaining notes are on the crystal's structure and ground state.", "The ground state's moments on uranium are the spins alone, without the orbital moments that spin–orbit coupling brings. The real moments on uranium, and their order, may be quite different, or they may vanish.", "In our tests on UO₂, CeO₂ and CeF₃, the gap in r²SCAN+U was about 1 to 3 eV too narrow (against the measured gaps in Chen and Kaltsoyannis, J. Phys. Chem. C 126, 11426, 2022; Lukens et al., Chemical Science, 2023; and Itoh et al., Journal of Luminescence, 2009).", "With spin–orbit coupling a gap in r²SCAN+U is usually too narrow, so it needn't be nearer the real one than the gap without.", "r²SCAN+U can choose the wrong magnetic order, or give one to a crystal that really has none.", "With a U, an order of the f orbitals can distort a crystal far more than it really does."], "caution": "The crystal's structure or ground state is in some doubt; see the notes after the results.", "values": {"refractive_index_at_long_wavelengths": 2.02, "electronic_permittivity": 4.06, "refractive_index_at_589_nm": 2.07, "refractive_index_at_589_nm_by_polarisation": {"across c": 2.07, "along c": 2.08}, "birefringence_at_long_wavelengths": 0.004, "birefringence_at_589_nm": 0.006, "abbe_number": 25, "onset_of_direct_absorption_at_1_per_μm_eV": 4.42, "onset_above_band_gap_eV": 1.58, "onset_of_direct_absorption_at_10_per_μm_eV": 4.48, "direct_absorption_at_589_nm_per_μm": 0, "efficiency_of_an_ideal_solar_cell_0.5_μm_thick_by_direct_absorption_percent": 0.2}, "structure": {"cell": {"a": 5.982, "c": 7.337}, "sites": [["K", "1a", 0, 0, 0], ["K", "1b", "1/3", "2/3", 0.3264], ["K", "1c", "2/3", "1/3", 0.6634], ["U", "1a", 0, 0, 0.488], ["U", "1b", "1/3", "2/3", 0.8366], ["Zr", "1c", "2/3", "1/3", 0.1669], ["O", "3d", 0.1697, 0.8303, 0.6666], ["O", "3d", 0.4988, 0.5012, 0.9941], ["O", "3d", 0.8317, 0.1683, 0.3252]], "relaxed_in": "r²SCAN+U (U = 1 eV on uranium)", "starting_structure": "a calculated one from the Alexandria database"}, "ground_state": {"method": "r²SCAN+U", "program": "dft", "energy_above_hull_meV_per_atom": 5, "magnetic_order": "ferromagnetic", "kind_of_order_is_decided_in_this_method": false}, "notes_on_the_results": {"notes": ["Every transition is moved up by 1.42 eV, which makes the least direct gap 2.87 eV, as in HSE06. The band gap in HSE06 is 2.84 eV, and without a phonon or the flip of a spin nothing is absorbed between the two.", "The transition across r²SCAN+U's least direct gap, at H, is forbidden or nearly so: its Kane energy 2|p|²/m is under 0.01 eV. No transition at that point up to 3.0 eV higher has a mean Kane energy of 1 eV.", "Direct absorption that is under 1 per μm, but can still matter in a thick piece, begins at the least direct gap of 2.87 eV.", "Up to 10 eV, the mean ε₂, smoothed by 0.1 eV, has peaks of 2.3 at 4.7 eV, 4.2 at 6.9 eV and 5.3 at 7.8 eV.", "Sunlight (AM1.5G) offers 2.8 mA/cm² above the band gap of 2.84 eV, of which a film 500 nm thick on a mirror, with no reflection at its front, absorbs 0.1. With only the radiative loss of a perfect absorber with that gap, a film's efficiency would be 0.2%.", "The remaining notes are on the crystal's structure and ground state.", "The crystal's relaxation began in space group P-3m1 with 15 atoms in the primitive cell, and didn't keep that symmetry.", "The magnetic order is undecided, since the lowest states are too close to rank with confidence."]}, "run_times": {"this_property": ["HSE06 single point with band energies, 2 runs (15 atoms, 36 k-points, bands at 3 k-points, spin-polarised): 1.9 to 3.2 min each on 16 vCPUs (Intel Xeon).", "PBEsol+U single point, 2 runs (15 atoms, 18 k-points, spin-polarised): 14 to 26 s each on 4 vCPUs (Intel Xeon).", "PBEsol+U search for the lowest filling of the orbitals (15 atoms, 18 k-points, spin-polarised, light settings): 2.7 min on 4 vCPUs (Intel Xeon).", "r²SCAN+U single point with independent-particle optics, 2 runs (15 atoms, 240 k-points, spin-polarised): 59 s (1 k-point for the optics, 50 empty bands) and 5.8 min (77 empty bands, k·p interpolation between the k-points) on 16 vCPUs (Intel Xeon).", "Together these used 3.4 vCPU-hours."]}}